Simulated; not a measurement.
{"formula": "Y10Ge3Sb3", "space_group": "P-62m", "property": "surface energy and work function", "of": {"face": "(0 0 0 1)", "terminations": ["Y3Sb3, with 2 Y at 1.64 Å beneath it as cut", "2 Y, with Y3Ge3 at 1.55 Å beneath it as cut"]}, "method": {"name": "r²SCAN on a slab", "program": "dft", "known_error": "In our r²SCAN tests, work functions were 0.2 eV too low on average and up to 0.7 (37 faces of 16 crystals), and five elements' mean surface energies within 21% of measurement; compounds' are untested."}, "notes": ["The surface stress is rough: in our test on one face of a metal, it went from 0.8 to 1.9 N/m with the mesh and the thickness.", "The cut breaks 21.2 Y–Y (3.29 to 3.85 Å), 13.6 Y–Sb (3.15 to 3.45 Å) and 4.5 Y–Ge (3.44 Å) bonds per nm², for the two new faces together.", "The slab's two sides differ, so its energy and stress are their means, and any pair of numbers is in the order of the terminations.", "The slab is bare and stoichiometric. A learned potential (PET-OMat) chose its cut and starting positions, from which r²SCAN relaxed it, with its middle held. A reconstruction may have been missed, and no other thickness was tried.", "The values leave out spin–orbit coupling."], "values": {"mean_surface_energy_J_per_m2": 1.01, "work_function_eV": [3.49, 2.45], "mean_tensile_surface_stress_averaged_over_directions_N_per_m": 0.8, "outer_atoms_move_out_from_slab_middle_A": [{"Y": -0.26, "Sb": 0.01}, {"Y": 0.0}]}, "structure": {"cell": {"a": 8.741, "c": 6.398}, "sites": [["Y", "3f", 0.2449, 0, 0], ["Y", "3g", 0.7561, 0, 0.5], ["Y", "4h", "1/3", "2/3", 0.243], ["Ge", "3f", 0.6124, 0, 0], ["Sb", "3g", 0.3929, 0, 0.5]], "relaxed_in": "r²SCAN", "starting_structure": "a calculated one from the Alexandria database", "slab": {"atoms": 32, "thickness_A": 12.8, "surface_cell": {"a": 8.74, "b": 8.74, "gamma": 120.0}}}, "ground_state": {"method": "r²SCAN", "program": "dft", "energy_above_hull_meV_per_atom": 28, "magnetic_order": "none"}, "notes_on_the_results": {"notes": ["Another cut of this face gives 1.11 J/m², as the mean of its two sides."]}, "run_times": {"this_property": ["The learned potential PET-OMat, first guess at the structure, which DFT may not use (16 atoms): 8 s on 4 vCPUs (Intel Xeon).", "The learned potential PET-OMat, screening and relaxations of candidate slabs, 3 runs (at most 112 atoms): from 44 s (1 face) to 2.3 min (12 faces) on 16 vCPUs, summing to 4.0 min.", "r²SCAN relaxation in a fixed cell, 6 runs (cell with vacuum): from 29 s (32 atoms, 25 k-points, 5 steps) to 7.4 min (96 atoms, 10 k-points, 7 steps) on 16 vCPUs, summing to 19 min.", "r²SCAN single point, 10 runs: from 22 s (32 atoms, 49 k-points, cell with vacuum) to 8.8 min (48 atoms, 35 k-points, cell with vacuum) on 16 vCPUs, summing to 23 min.", "Together these used 12 vCPU-hours.", "These runs were for 6 cuts of its faces together."]}}